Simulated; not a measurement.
{"formula": "NH4NiMoSe4", "space_group": "P1", "property": "effective masses", "method": {"name": "r²SCAN+rVV10 without spin–orbit coupling or phonons, as the bare bands' conductivity masses, averaged over each edge's carriers at 300 K", "program": "The DFT code and BoltzTraP2 26.3.1", "known_error": "We have no test on magnets, whose masses depend strongly on the functional."}, "notes": ["A carrier's mass is the harmonic mean over directions.", "The distance to the next band is the least at one k-point, among the states within 0.1 eV of the edge.", "The moments are held in their order, which a real crystal may have lost at 300 K. Another order, even of nearly the same energy, can halve or double a heavy mass.", "The remaining notes are on the crystal's structure and ground state.", "r²SCAN's large moments can open a gap in a chalcogenide or pnictide of Fe, Co or Ni that is really a metal, as FeSe is, though a real gap may also be over twice as wide.", "r²SCAN+rVV10 can choose the wrong magnetic order, or give one to a crystal that really has none."], "caution": "Some of these results are doubtful; see the notes after them.", "values": {"electron_mass_mₑ": 2.3, "electron_masses_by_direction_mₑ": {"at 14° from a": 1.0, "at 14° from the normal to the ac plane": 3.6, "at 4° from the normal to the ab plane": 17}, "electron_density_of_states_mass_mₑ": 3.3, "effective_density_of_conduction_states_at_300_K_per_cm3": 1.5e+20, "distance_to_the_next_conduction_band_of_its_spin_eV": 0.55, "hole_mass_mₑ": 1.9, "hole_masses_by_direction_mₑ": {"at 19° from c": 1.2, "at 25° from [11−1]": 1.7, "at 23° from [1−1−1]": 6.4}, "hole_density_of_states_mass_mₑ": 3.4, "effective_density_of_valence_states_at_300_K_per_cm3": 1.6e+20, "distance_to_the_next_valence_band_of_its_spin_eV": 0.32}, "structure": {"cell": {"a": 5.501, "b": 6.348, "c": 6.508, "alpha": 77.09, "beta": 64.91, "gamma": 64.73}, "sites": [["N", "1a", 0, 0, 0], ["H", "1a", 0.0599, 0.0344, 0.826], ["H", "1a", 0.1809, 0.9051, 0.039], ["H", "1a", 0.8696, 0.9053, 0.056], ["H", "1a", 0.8896, 0.1561, 0.0788], ["Ni", "1a", 0.2614, 0.4967, 0.5003], ["Mo", "1a", 0.7547, 0.4964, 0.4986], ["Se", "1a", 0.2018, 0.1807, 0.4242], ["Se", "1a", 0.396, 0.4011, 0.8116], ["Se", "1a", 0.6178, 0.5912, 0.1816], ["Se", "1a", 0.8132, 0.8095, 0.5763]], "relaxed_in": "r²SCAN+rVV10", "starting_structure": "a calculated one from the Alexandria database"}, "ground_state": {"method": "r²SCAN+rVV10", "program": "dft", "energy_above_hull_meV_per_atom": 51, "magnetic_order": "antiferromagnetic"}, "notes_on_the_results": {"notes": ["The gap of these bands, 0.19 eV, is well under HSE06's, 1.35, but HSE06 can overstate the gaps of such compounds, so either may be the nearer.", "The real crystal may be a metal, without these band edges.", "The magnetic cell is twice as large as the crystal's primitive cell. That folds the bands, so the next band can be the same one, brought from another wavevector."]}, "run_times": {"this_property": ["r²SCAN+rVV10 single point with band energies, 6 runs (22 atoms, 280 k-points, spin-polarised): from 94 s (bands at 320 k-points) to 4.3 min (bands at 290 k-points) on 16 vCPUs, summing to 18 min.", "BoltzTraP2, band interpolation and Boltzmann transport (22 atoms, 6 bands, 596 irreducible k-points): 6 s on 4 vCPUs (AMD EPYC).", "Together these used 4.9 vCPU-hours."]}}